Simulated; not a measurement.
{"formula": "Mg2CrV3O11", "space_group": "P-1", "property": "refractive index and optical absorption", "method": {"name": "r²SCAN+U by independent particles, moved to HSE06's gap, without excitons, local fields, phonons or spin–orbit coupling", "program": "dft", "known_error": "We have no test on magnets, and in our tests on 54 other crystals with direct gaps over 1.2 eV, it missed the refractive index measured below the gap by 3% on average."}, "notes": ["In a magnet one shift for all transitions is crude, and those within an ion's own shell, which colour many such crystals, are missing.", "The onsets share the error of HSE06's gap. In our tests on 44 magnetic insulators of 3d metals, HSE06 missed the measured gap, mostly an edge of absorption, by 0.7 eV on average, and was usually too wide.", "The remaining notes are on the crystal's structure and ground state.", "In our tests on oxides, the gap in r²SCAN with a U missed measured ones by 0.5 eV on average, and was about as often too wide as too narrow.", "r²SCAN+U can choose the wrong magnetic order, or give one to a crystal that really has none."], "structure": {"cell": {"a": 6.404, "b": 6.803, "c": 10.067, "alpha": 97.47, "beta": 103.43, "gamma": 101.78}, "sites": [["Mg", "2i", 0.1835, 0.3803, 0.3394], ["Mg", "2i", 0.2302, 0.9924, 0.728], ["Cr", "2i", 0.3084, 0.3246, 0.9911], ["V", "2i", 0.2596, 0.8292, 0.0353], ["V", "2i", 0.3087, 0.9276, 0.3804], ["V", "2i", 0.3269, 0.5141, 0.7144], ["O", "2i", 0.0016, 0.2798, 0.9804], ["O", "2i", 0.1155, 0.0655, 0.3366], ["O", "2i", 0.1567, 0.6817, 0.7235], ["O", "2i", 0.197, 0.6827, 0.3461], ["O", "2i", 0.2572, 0.2982, 0.7873], ["O", "2i", 0.2805, 0.0287, 0.9441], ["O", "2i", 0.3074, 0.4338, 0.5496], ["O", "2i", 0.3724, 0.9867, 0.568], ["O", "2i", 0.3745, 0.6222, 0.9911], ["O", "2i", 0.3896, 0.3705, 0.2045], ["O", "2i", 0.3926, 0.9352, 0.2025]], "relaxed_in": "r²SCAN+U (U = 1 eV on Cr and 1 eV on V)", "starting_structure": "a calculated one from the Open Quantum Materials Database"}, "values": {"refractive_index_at_long_wavelengths": 2.07, "electronic_permittivity": 4.27, "refractive_index_at_589_nm": 2.13, "refractive_index_at_589_nm_by_polarisation": {"at 34° from c": 2.08, "at 12° from b": 2.14, "at 54° from a": 2.18}, "birefringence_at_long_wavelengths": 0.093, "birefringence_at_589_nm": 0.104, "abbe_number": 21, "onset_of_direct_absorption_at_1_per_μm_eV": 3.79, "onset_above_band_gap_eV": 0.06, "onset_of_direct_absorption_at_10_per_μm_eV": 4.29, "direct_absorption_at_589_nm_per_μm": 0, "efficiency_of_an_ideal_solar_cell_0.5_μm_thick_by_direct_absorption_percent": 0.3}, "ground_state": {"method": "r²SCAN+U", "program": "dft", "energy_above_hull_meV_per_atom": 3, "magnetic_order": "antiferromagnetic"}, "notes_on_the_results": {"notes": ["Every transition is moved up by 1.30 eV, which makes the least direct gap 3.74 eV, as in HSE06. That is also its band gap, to within 0.02 eV.", "The transition across r²SCAN+U's least direct gap is weak: its Kane energy 2|p|²/m is 0.02 eV, as a mean over polarisations. The first transition at that point whose mean Kane energy is 1 eV or more lies 1.74 eV higher.", "Some polarisation reaches 1 per μm at 3.74 eV, and at 3.97 eV all of them do, a spread of 0.23 eV. The first polarisation lies nearly perpendicular to the bc plane and the last at 39° from c, 89° apart.", "Up to 11 eV, the mean ε₂, smoothed by 0.1 eV, has peaks of 5.4 at 5.9 eV and 5.4 at 8.2 eV."]}, "run_times": {"this_property": ["HSE06 single point with band energies (68 atoms, 6 k-points, bands at 7 k-points, spin-polarised): 2.2 min on 32 vCPUs (AMD EPYC).", "r²SCAN+U single point with independent-particle optics (68 atoms, 60 k-points, 30-point k-mesh for the optics, 542 bands, k·p interpolation between the k-points, spin-polarised): 7.4 min on 16 vCPUs (AMD EPYC).", "r²SCAN+U single point with independent-particle optics (68 atoms, 60 k-points, 1 k-point for the optics, 172 empty bands, spin-polarised): 15 min on 16 vCPUs (AMD EPYC).", "Together these used 7.0 vCPU-hours."]}}